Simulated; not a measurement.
{"formula": "BaCeV2O8", "space_group": "P-3m1", "property": "band gap", "method": {"name": "HSE06, without phonons or spin–orbit coupling, but for the values that name the coupling", "program": "dft", "known_error": "In our three tests on gaps that end in an empty f level, HSE06 without spin–orbit coupling lay 0 to 1.1 eV above the measured optical gap."}, "structure": {"cell": {"a": 5.722, "c": 7.555}, "sites": [["Ba", "1a", 0, 0, 0], ["Ce", "1b", 0, 0, 0.5], ["V", "2d", "1/3", "2/3", 0.2303], ["O", "2d", "1/3", "2/3", 0.0133], ["O", "6i", 0.1675, 0.8325, 0.3028]], "relaxed_in": "r²SCAN", "starting_structure": "a calculated one from the Alexandria database"}, "values": {"band_gap_eV": 3.68, "gap_type": "direct", "valence_top_at": "A", "conduction_bottom_at": "A", "least_direct_gap_eV": 3.68, "band_gap_with_spin_orbit_eV": 3.6}, "ground_state": {"method": "r²SCAN", "program": "dft", "energy_above_hull_meV_per_atom": 30, "band_gap_eV": 2.18, "magnetic_order": "none"}, "notes_on_the_results": {"notes": ["The valence bands are as high at Γ, to within 0.01 eV.", "The gap with spin–orbit coupling is HSE06's, less the 0.08 eV that the coupling takes from the gap in r²SCAN on this structure."]}, "run_times": {"this_property": ["HSE06 single point with band energies (12 atoms, 48 k-points, bands at 4 k-points): 63 s on 16 vCPUs (Intel Xeon).", "r²SCAN+SOC single point with band energies (12 atoms, 48 k-points, with a search for the band edges over many further k-points): 13 s on 16 vCPUs (Intel Xeon).", "Together these used 20 vCPU-minutes.", "Of these, the runs added for a study of the band edges with spin–orbit coupling (methods run: r²SCAN+SOC) used 3.5 vCPU-minutes.", "A calculation may also rest on runs that weren't added for it."]}}